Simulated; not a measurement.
{"formula": "Y2Ni3IrGe4", "space_group": "P-4m2", "property": "Mössbauer parameters", "of": {"nucleus": "193Ir"}, "method": {"name": "r²SCAN", "program": "dft", "known_error": "These runs use the DFT code's usual PAW data, as the ground state did."}, "notes": ["The hyperfine field rests on the calculated magnetic order, leaves out its orbital and dipolar parts, which can be as large, and isn't given as a value. It has hardly been tested at this nucleus, and may be several times off.", "Spin–orbit coupling is left out, which can move the gradients at and beside Ir. In our tests it moved some heavy elements' by next to nothing, and Bi's in Bi₂Se₃ by over half.", "The gradients are those of the magnetic state, whose order, uneven filling of the orbitals or slight distortion can give a site a gradient or an asymmetry that the structure's symmetry forbids."], "caution": "The crystal's structure or ground state is in some doubt; see the notes after the results.", "structure": {"cell": {"a": 4.056, "c": 9.808}, "sites": [["Y", "2g", 0, 0.5, 0.2563], ["Ni", "1a", 0, 0, 0], ["Ni", "2g", 0, 0.5, 0.6232], ["Ir", "1b", 0.5, 0.5, 0], ["Ge", "1c", 0.5, 0.5, 0.5], ["Ge", "1d", 0, 0, 0.5], ["Ge", "2g", 0, 0.5, 0.8599]], "relaxed_in": "r²SCAN", "starting_structure": "a calculated one from the Alexandria database"}, "values": {"sites": {"Ir": {"isomer_shift_mm_per_s": -0.03, "quadrupole_splitting_mm_per_s": -1.27, "Vzz_1e21_V_per_m2": -8.21, "asymmetry": 0, "Vzz_axis": "along c", "contact_hyperfine_field_T": null}}}, "ground_state": {"method": "r²SCAN", "program": "dft", "energy_above_hull_meV_per_atom": 15, "magnetic_order": "antiferromagnetic", "kind_of_order_is_decided_in_this_method": false}, "notes_on_the_results": {"notes": ["The parameters are for atoms at rest. Velocities are for the γ ray of 73 keV. The splitting has the sign of eQVzz, for the ground level's tabulated quadrupole moment Q of +751 mb (Stone, IAEA, INDC(NDS)-0833, 2021).", "At Ir the calculation gives a contact hyperfine field of zero.", "By Löwdin's projections in the DFT code, Ir's d orbitals hold 8.10 electrons, and dxy + dx²−y² − (dxz + dyz)/2 − dz² is −0.08, with z along the axis of Vzz. These counts move charge from anions to cations, so they compare only between sites with like neighbours, and to about 0.03 electron. A positive imbalance makes Vzz more positive, but uneven p orbitals, which aren't counted, often outweigh it.", "The isomer shift is against Ir metal, from the density at the nucleus by a straight line that is fitted to the measured shifts of 7 sites. So few sites make the known error itself unsure, and five of them are complex ions, which we calculated in salts of our own choice.", "The remaining notes are on the crystal's structure and ground state.", "The magnetic order is undecided, since the lowest states are too close to rank with confidence. DFT often gives a metal weak moments that the real one lacks, so this one's may not be real."]}, "run_times": {"this_property": ["r²SCAN single point with electric field gradients (20 atoms, 576 k-points, spin-polarised): 88 s on 16 vCPUs (AMD EPYC).", "r²SCAN single point with electric field gradients on a coarser k-mesh as a check (20 atoms, 294 k-points, spin-polarised): 9.4 min on 4 vCPUs (Intel Xeon).", "r²SCAN single point (20 atoms, 288 k-points, spin-polarised): 1.8 min on 16 vCPUs (AMD EPYC).", "Together these used 90 vCPU-minutes."]}}